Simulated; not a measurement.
{"formula": "Ca3HfNb3N8", "space_group": "R-3m", "property": "optical response and colour of a metal", "method": {"name": "r²SCAN", "program": "dft", "known_error": "In our tests on 21 metals, its reflectance near 633 nm missed the measured one by 4 percentage points in the median, but by 19 to 28 in copper, TiN and AuAl₂, and in an earlier test by 38 in VN."}, "notes": ["The spectrum is that of independent particles, without local fields or spin–orbit coupling. The free electrons' damping isn't calculated, but taken as 0.1 eV. The transitions between bands are smeared by 0.1 eV, and their lifetimes, which would smooth peaks and dips, are left out.", "A reflectance is a flat surface's at normal incidence, and the colour is that of its mirror reflection in daylight. They and ε are means over polarisations. The film is free-standing and has that mean ε, and the sunlight is AM1.5G. The sphere is far smaller than the wavelength, and a value for a range is a mean over photon energy.", "The lowest plasmon is taken as the first energy at which ε₁ rises through zero with an ε₂ under 2, or under 5 if that zero is sharp. The strongest peak of energy loss can lie far higher."], "structure": {"cell": {"a": 6.314, "c": 16.81}, "sites": [["Ca", "9d", 0.5, 0, 0.5], ["Hf", "3a", 0, 0, 0], ["Nb", "9e", 0.5, 0, 0], ["N", "6c", 0, 0, 0.2617], ["N", "18h", 0.164, 0.836, 0.5999]], "relaxed_in": "r²SCAN", "starting_structure": "a calculated one from the Alexandria database"}, "values": {"unscreened_plasma_energy_of_free_electrons_eV": 3.03, "least_unscreened_plasma_energy_over_polarisations_eV": 2.72, "polarisation_of_plasmon_and_onset": "across c", "lowest_plasmon_eV": 1.02, "interband_onset_eV": null, "width_of_clear_window_above_plasmon_eV": 0.1, "reflectance_percent": {"450 nm": 38, "550 nm": 33, "633 nm": 26, "650 nm": 25}, "permittivity_at_633_nm": {"ε1": 9.8, "ε2": 0.87}, "interband_ε2": {"0.5 eV": 5.5, "0.75 eV": 1.0, "1 eV": 0.5, "1.25 eV": 1.5, "1.5 eV": 0.61, "2 eV": 0.96, "3 eV": 9.9, "5 eV": 4.6}, "colour_CIELAB": {"L*": 63, "a*": -5, "b*": -7, "C*": 8}, "sunlight_absorbed_by_an_opaque_piece_percent": 68, "daylight_through_a_10_nm_film_percent": 54, "width_of_hyperbolic_range_eV": 0.0, "absorption_of_a_small_sphere_in_water_um2_per_um3": {"400 to 700 nm": 7.4, "700 to 1350 nm": 6.6}, "mean_interband_ε2_from_800_to_2500_nm": 1.3}, "ground_state": {"method": "r²SCAN", "program": "dft", "energy_above_hull_meV_per_atom": 60, "magnetic_order": "none"}, "notes_on_the_results": {"notes": ["The free electrons' plasma energy is 3.03 eV (3.2 across c and 2.7 along c). The plasmon is given for light polarised across c, where the crystal conducts best. With the transitions between bands, the lowest plasmon lies at 1.02 eV, where that polarisation's ε₁ rises through zero and ε₂, with the free electrons' part, is 1.4. By axis, the lowest plasmons are: 1.02 eV across c and 1.03 eV along c.", "Up to 8 eV, the mean ε₂ of the transitions between bands has local peaks of 1.6 at 1.2 eV, 12 at 2.8 eV and 4.8 at 4.8 eV. For light polarised across c, the ε₂ of the transitions between bands is already over 1 at 0.3 eV, the lowest energy that is looked at, so no onset is given. But it falls under 1 higher up. Counting only energies below 5 eV, it stays there longest from 1.36 eV, and that stretch ends at 2.00 eV. It stays under 1 from the plasmon up to 1.12 eV, which is a clear window of 0.10 eV.", "At 633 nm, depending on the polarisation, it reflects 30% across c and 20% along c, a contrast of 10 points.", "Between 0.5 and 5 eV, a small sphere of it in water absorbs with its most prominent peak at 0.91 eV, where its cross-section for each volume is 54 μm² per μm³ and ε is −3.3 + 1.7i for the polarisation that absorbs most. The sphere's plasmon needs ε₁ near −3.5 and a small ε₂.", "From 7.86 eV to 8 eV, the highest that is looked at, ε₁ is negative for one polarisation and positive for another, and that is the widest of several such stretches. But to count as hyperbolic it has to be larger in size than ε₂ in both, and no such range is 0.05 eV wide. Within that stretch it comes nearest at 7.99 eV, where ε is −0.58 + 8.2i across c and 1.7 + 7.7i along c."]}, "run_times": {"this_property": ["r²SCAN single point with independent-particle optics (15 atoms, 7×7×7 k-mesh, 167 bands, k·p interpolation between the k-points): 86 s on 4 vCPUs (Intel Xeon)."]}}